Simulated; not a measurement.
{"title": "On β-Si₃N₄(0001) with 6.0 F and 6.0 NH per nm², Al(CH₃)₃ hands one CH₃ to one Si atom, and leaves with one of the surface's halogen atoms", "sort": "barrier of a ligand exchange", "process": "A model of a step in thermal atomic layer etching. Materials and reagents are varied systematically, so this pair needn't be a known or workable etch.", "equation": "F* + Al(CH₃)₃ → CH₃* + AlF(CH₃)₂", "notation": "A star marks what is bound to the surface. Each gas is the one written molecule, though some would condense or form dimers, as those of Al and Ga do strongly.", "surface": "β-Si₃N₄(0001) with 6.0 F and 6.0 NH per nm². The reacting atom is one of the top Si atoms, chosen for its bonds to F. It starts with 3 N and 1 F as neighbours, of which 1 F is terminal. Only paths that hand the ligand to that atom were searched.", "series": [{"series": "On fluorides and fluorinated surfaces, Al(CH₃)₃ hands one CH₃ to a metal atom, and leaves with one of the surface's halogen atoms", "what_changes": "the surface", "here": "β-Si₃N₄(0001) with 6.0 F and 6.0 NH per nm²"}, {"series": "On β-Si₃N₄(0001) with 6.0 F and 6.0 NH per nm², a reagent hands one CH₃ to one Si atom, and leaves with one of the surface's halogen atoms", "what_changes": "the reagent", "here": "Al(CH₃)₃"}, {"series": "On β-Si₃N₄(0001) with 6.0 F and 6.0 NH per nm², M(CH₃)₃ hands one CH₃ to one Si atom, and leaves with one of the surface's halogen atoms", "what_changes": "the central atom M", "here": "Al"}, {"series": "On β-Si₃N₄(0001) with 6.0 F and 6.0 NH per nm², a compound of Al hands one CH₃ to one Si atom, and leaves with one of the surface's halogen atoms", "what_changes": "the ligands that stay", "here": "Al(CH₃)₃"}, {"series": "On β-Si₃N₄(0001) with 6.0 F and 6.0 NH per nm², Al(CH₃)₂L hands one L to one Si atom, and leaves with one of the surface's halogen atoms", "what_changes": "the ligand L", "here": "CH₃"}, {"series": "On β-Si₃N₄(0001) with 6.0 F and 6.0 NH per nm², AlL₃ hands one L to one Si atom, and leaves with one of the surface's halogen atoms", "what_changes": "the ligand L", "here": "CH₃"}], "method": {"slab": "The slab was cut from the bulk crystal, with five atomic planes. Its lowest layers are held at the bulk's places, and their cut bonds are capped with H. Its top was annealed with the learned potential PET-MAD-S 1.6, and r²SCAN+rVV10 then chose among several forms. For this record DFT relaxed all but the 60 held atoms of the slab's 141 (Si₄₅N₆₀H₂₇F₉), in a periodic cell of 13.16 by 13.16 Å at 120° (1.50 nm²) that is 25 Å high.", "dft": "Plane-wave PAW DFT, with a cutoff of 570 eV (around which the plane waves fade out), the Γ point alone, Gaussian smearing of 0.02 eV and a dipole correction. Each gas is one molecule in a box, at the same cutoff. Structures were converged on r²SCAN+rVV10's own forces, to 0.03 eV/Å unless a doubt says otherwise, by our optimiser, in which a learned potential only chooses the next point. Each energy is then a single point with a search for lower electronic states, magnetic ones included. The values in HSE06-D3(BJ), rev-vdW-DF2, RPBE and ωB97M-V are such single points on r²SCAN+rVV10's structures, and not those methods' own minima or saddles. RPBE has no dispersion term, so can put a state that dispersion binds, as it does a large adsorbed molecule, far too high.", "search": "Paths were searched with the potential PET-MAD (PET-MAD-S 1.6, learned from r²SCAN without spin), with D3(BJ) added. From 3 choices of reacting atoms it relaxed 224 poses with the bonds half made, tried to climb from 32 of them to saddles, and drove the bonds from 20 other starts, and found 48 paths, repeats included. 3 of the lowest paths were then tried in DFT. The record gives one that runs downhill from the gas if there is one, and otherwise the lowest, preferring those without side reactions. Each saddle has a negative curvature in DFT, and was followed down on both sides. A lower path, or another reaction altogether, may exist. Any barrier between the gas and the path's start wasn't searched for in DFT. Where a path's products lie above its saddle, it was ranked mostly by their energy in the potential. The potential also searched for deeper bound states, from about 30 starts in which the ligand had already passed. By the potential, none was deep enough for its rise to the products to exceed the path's largest.", "clusters": "A value “on a cluster” is the slab's in ωB97M-V, plus the named method's less ωB97M-V's on C3H15AlFN3Si, which is cut from each structure around the reacting atoms, with H on its 5 cut bonds. A gas is its own cluster. Those runs are the DFT code's, all-electron and scalar-relativistic, with the functionals in x2c-TZVPPall with added diffuse functions, and with no counterpoise correction. CCSD(T) is on restricted Hartree–Fock orbitals, with a frozen core and frozen natural orbitals, in x2c-TZVPPall, and MP2 adds the step to x2c-QZVPPall with diffuse functions, without extrapolating. Whatever the cluster leaves out, such as most of a molecule's binding by dispersion, stays the hybrid's. As a test of the cut, the change from r²SCAN+rVV10 to ωB97M-V in the barrier differs by 0.03 eV between cluster and slab, or 2% of that value.", "zero_point_terms": "They are harmonic, from the vibrations of 19 atoms at and around the reacting bonds, with all the others held.", "warnings": "The optimiser's points go through the program's interface for dynamics, which can warn of a trajectory's energy whenever the search jumps to an unrelated structure. A real change of electronic state at a given structure shows against its single point, and is then listed as a doubt."}, "known_errors": ["This sort missed our check against the temperatures at which chlorosilanes begin to exchange Cl for F on fluoride powders, which tests only an order. Over 14 cases, the path's highest point over the free reagent in r²SCAN+rVV10 put 16 of 22 like pairs (73%) in the measured order, where the mark was 75% and chance gives 50%. No other reagent or sort of surface was tested. Si(CH₃)₄, which doesn't react, lay above SiCl₄ on 5 of the 5 fluorides that have both values, where the mark was 5 of 6. No single step's measured barrier was found.", "A search with twice the effort and another seed led DFT to a highest saddle or a product over 0.1 eV lower in 8 of 28 repeated cases (by up to 1.19 eV), and to another sort of outcome in 3. On bare oxides alone, it found a lower one in 4 of 7. A finer k-mesh changed 14 cases' energies by 0.003 eV on average (0.4% of their mean size), and by at most 0.01.", "Molecules and crystals passed our check of the changes between like cases, against measured or tabulated enthalpies, which include the vibrations that these energies lack. r²SCAN+rVV10's mean errors, with their shares of the enthalpies' mean size, were 0.17 eV (5%) for 19 sublimations of halides, 0.10 eV (9%) for 13 gaseous dimers and adducts, 0.31 eV (33%) for 9 gas reactions that each exchange two to four F for Cl (half of it from InF₃ alone) and 0.33 eV (35%) for 4 reactions that form gaseous acetylacetonates. In the first two groups its values mostly lie above the enthalpies. On r²SCAN+rVV10's structures the four shares were 4, 8, 50 and 52% in HSE06-D3(BJ); 11, 10, 39 and 46% in rev-vdW-DF2; 43, 42, 41 and 53% in RPBE; 4, 5, 35 and 24% in ωB97M-V.", "Energies are electronic ones, extrapolated to no smearing, with no zero-point, thermal or entropy terms and no spin–orbit coupling. They hold for this slab and coverage, and the slab's size wasn't varied for this case."], "reacting_bonds": {"site_and_mechanism": "Al goes to a terminal F of the same Si atom", "bonds_to_form": ["C147–Si85", "Al142–F133"], "bonds_to_break": ["Al142–C147"], "bonds_free_to_break_or_stay": ["F133–Si85"]}, "outcome": "One saddle was found on the path.", "values": [{"quantity": "barrier", "definition": "The energy of the saddle less that of the path's start.", "eV": {"r²SCAN+rVV10": 1.46, "CCSD(T) on a cluster": 1.53, "HSE06-D3(BJ)": 1.5, "rev-vdW-DF2": 1.42, "RPBE": 1.81, "ωB97M-V": 1.49}, "agreement": "The slab's 4 methods with dispersion span 0.08 eV, or 5% of r²SCAN+rVV10's value.", "zero_point_term_to_add_eV": {"r²SCAN+rVV10": 0.05}}, {"quantity": "saddle's energy from the gas", "definition": "The energy of the saddle less that of the reactants apart. It's negative where the saddle lies below the gas's level.", "eV": {"r²SCAN+rVV10": 0.74, "CCSD(T) on a cluster": 0.79, "HSE06-D3(BJ)": 0.74, "rev-vdW-DF2": 0.84, "RPBE": 1.99, "ωB97M-V": 0.75}, "agreement": "The slab's 4 methods with dispersion agree on the sign, and span 0.10 eV, or 14% of r²SCAN+rVV10's value. RPBE, without dispersion, has the same sign as r²SCAN+rVV10.", "zero_point_term_to_add_eV": {"r²SCAN+rVV10": 0.11}}, {"quantity": "reverse barrier", "definition": "The energy of the saddle less that of the path's end.", "eV": {"r²SCAN+rVV10": 1.69, "CCSD(T) on a cluster": 1.75, "HSE06-D3(BJ)": 1.76, "rev-vdW-DF2": 1.71, "RPBE": 2.03, "ωB97M-V": 1.73}, "agreement": "The slab's 4 methods with dispersion span 0.07 eV, or 4% of r²SCAN+rVV10's value.", "zero_point_term_to_add_eV": {"r²SCAN+rVV10": 0.01}}, {"quantity": "largest rise", "definition": "Each method's own largest rise from one state to a later one, between the reactants and the products, among the states that it calculated. In r²SCAN+rVV10 it's from the path's start to the saddle.", "eV": {"r²SCAN+rVV10": 1.46, "CCSD(T) on a cluster": 1.53, "HSE06-D3(BJ)": 1.5, "rev-vdW-DF2": 1.42, "RPBE": 1.99, "ωB97M-V": 1.49}, "agreement": "The slab's 4 methods with dispersion span 0.08 eV, or 5% of r²SCAN+rVV10's value.", "zero_point_term_to_add_eV": {"r²SCAN+rVV10": 0.05}}, {"quantity": "adsorption energy", "definition": "The energy of the path's start less that of the reactants apart. It's negative where the gas binds. That state is a chemically bound adduct, with Al142–F133 formed. Only places near the reacting sites were searched.", "eV": {"r²SCAN+rVV10": -0.73, "CCSD(T) on a cluster": -0.74, "HSE06-D3(BJ)": -0.76, "rev-vdW-DF2": -0.59, "RPBE": 0.17, "ωB97M-V": -0.74}, "agreement": "The slab's 4 methods with dispersion agree on the sign, and span 0.17 eV, or 23% of r²SCAN+rVV10's value. RPBE, without dispersion, has the opposite sign to r²SCAN+rVV10.", "zero_point_term_to_add_eV": {"r²SCAN+rVV10": 0.06}}, {"quantity": "reaction energy", "definition": "The energy of the products apart less that of the reactants apart. It's negative where the step releases energy. The surface after was relaxed from this path's end, and may not be in its lowest form.", "eV": {"r²SCAN+rVV10": -0.38, "CCSD(T) on a cluster": -0.44, "HSE06-D3(BJ)": -0.46, "rev-vdW-DF2": -0.46, "RPBE": -0.29, "ωB97M-V": -0.43}, "agreement": "The slab's 4 methods with dispersion agree on the sign, and span 0.08 eV, or 21% of r²SCAN+rVV10's value. RPBE, without dispersion, has the same sign as r²SCAN+rVV10.", "zero_point_term_to_add_eV": {"r²SCAN+rVV10": 0.05}}, {"quantity": "reaction energy before anything leaves", "definition": "The energy of the path's end less that of the reactants apart.", "eV": {"r²SCAN+rVV10": -0.95, "CCSD(T) on a cluster": -0.96, "HSE06-D3(BJ)": -1.02, "rev-vdW-DF2": -0.88, "RPBE": -0.05, "ωB97M-V": -0.98}, "agreement": "The slab's 4 methods with dispersion agree on the sign, and span 0.14 eV, or 15% of r²SCAN+rVV10's value. RPBE, without dispersion, has the same sign as r²SCAN+rVV10.", "zero_point_term_to_add_eV": {"r²SCAN+rVV10": 0.09}}, {"quantity": "desorption energy of what leaves", "definition": "The energy of the products apart less that of the path's end. It includes the surface's relaxation afterwards, and no barrier to it was searched for.", "eV": {"r²SCAN+rVV10": 0.57, "CCSD(T) on a cluster": 0.52, "HSE06-D3(BJ)": 0.56, "rev-vdW-DF2": 0.41, "RPBE": -0.24, "ωB97M-V": 0.54}, "agreement": "The slab's 4 methods with dispersion agree on the sign, and span 0.16 eV, or 28% of r²SCAN+rVV10's value. RPBE, without dispersion, has the opposite sign to r²SCAN+rVV10.", "zero_point_term_to_add_eV": {"r²SCAN+rVV10": -0.04}}], "rate_constants": {"about": "log₁₀ of rates in s⁻¹ over one saddle at one site, by harmonic transition-state theory. Each takes its method's energies, and r²SCAN+rVV10's quantum vibrations of the atoms that the zero-point terms cover, with those under 50 cm⁻¹ raised to that. The spread is that of the methods with dispersion. It isn't the whole error, since tunnelling, other paths, anharmonic motion and the other atoms' entropy are left out. None is given where a barrier is too low for the theory, or from a molecule that the method binds by under 3kT. They haven't been checked against measurements, and aren't rates of growth or etching.", "tables": [{"of": "From the gas over the saddle. It's for a free site and an ideal gas at 1 Torr, and holds while adsorbed molecules mostly desorb again. None is given where they would mostly fill the site.", "rates": [{"celsius": 150, "log10_per_second": {"r²SCAN+rVV10": -11.7, "CCSD(T) on a cluster": -12.4, "HSE06-D3(BJ)": -11.8, "rev-vdW-DF2": -12.9, "RPBE": -26.6, "ωB97M-V": -11.9}, "spread_in_decades": 1.2}, {"celsius": 250, "log10_per_second": {"r²SCAN+rVV10": -9.8, "CCSD(T) on a cluster": -10.3, "HSE06-D3(BJ)": -9.8, "rev-vdW-DF2": -10.8, "RPBE": -21.8, "ωB97M-V": -9.9}, "spread_in_decades": 1.0}, {"celsius": 350, "log10_per_second": {"r²SCAN+rVV10": -8.5, "CCSD(T) on a cluster": -8.9, "HSE06-D3(BJ)": -8.5, "rev-vdW-DF2": -9.3, "RPBE": -18.6, "ωB97M-V": -8.6}, "spread_in_decades": 0.8}]}, {"of": "From the path's start over the saddle. The molecule can desorb instead, so this doesn't rank gases by how readily they react.", "rates": [{"celsius": 150, "log10_per_second": {"r²SCAN+rVV10": -6.7, "CCSD(T) on a cluster": -7.6, "HSE06-D3(BJ)": -7.2, "rev-vdW-DF2": -6.3, "RPBE": null, "ωB97M-V": -7.0}, "spread_in_decades": 1.3}, {"celsius": 250, "log10_per_second": {"r²SCAN+rVV10": -3.3, "CCSD(T) on a cluster": -4.0, "HSE06-D3(BJ)": -3.8, "rev-vdW-DF2": -3.0, "RPBE": null, "ωB97M-V": -3.6}, "spread_in_decades": 1.0}, {"celsius": 350, "log10_per_second": {"r²SCAN+rVV10": -1.1, "CCSD(T) on a cluster": -1.6, "HSE06-D3(BJ)": -1.4, "rev-vdW-DF2": -0.7, "RPBE": null, "ωB97M-V": -1.3}, "spread_in_decades": 0.9}]}, {"of": "Backwards from the path's end over the saddle. The molecule can desorb instead, so this doesn't rank gases by how readily they react.", "rates": [{"celsius": 150, "log10_per_second": {"r²SCAN+rVV10": -9.5, "CCSD(T) on a cluster": -10.3, "HSE06-D3(BJ)": -10.3, "rev-vdW-DF2": -9.8, "RPBE": null, "ωB97M-V": -9.9}, "spread_in_decades": 0.8}, {"celsius": 250, "log10_per_second": {"r²SCAN+rVV10": -5.7, "CCSD(T) on a cluster": -6.3, "HSE06-D3(BJ)": -6.4, "rev-vdW-DF2": -5.9, "RPBE": null, "ωB97M-V": -6.0}, "spread_in_decades": 0.7}, {"celsius": 350, "log10_per_second": {"r²SCAN+rVV10": -3.1, "CCSD(T) on a cluster": -3.6, "HSE06-D3(BJ)": -3.7, "rev-vdW-DF2": -3.3, "RPBE": null, "ωB97M-V": -3.4}, "spread_in_decades": 0.6}]}]}, "notes": ["The bond Al142–F133 is already made at the path's start, so the reagent is chemically bound there, and any barrier to that bond's forming is unknown."], "states": {"about": "All of these are r²SCAN+rVV10's, unless a key names another method. An atom's number is its place in the cell, and a bonded neighbour is any atom within about 1.3 times the sum of the covalent radii, which at a saddle can be a mere contact. Energies count from the surface before the step, with any arriving gas far away. An imaginary wavenumber is from DFT's curvature along a direction that the optimiser's model gave, so its size is a lower limit. Stiff vibrations are the harmonic ones above 1300 cm⁻¹, of the atoms around the reacting bonds alone. A slab's gap and edges are those of the whole thin slab at its k-points, surface states and underside included, so they aren't the material's own. Where a molecule has no bound empty level, its LUMO is a state of its box. The dipole is the whole cell's, and is positive where its positive end is on top.", "in_order": [{"state": "the surface before the step", "is": "a minimum", "lengths_Å": {"F133–Si85": 1.59}, "stiff_vibrations_per_cm": [3558], "bonded_neighbours_Å": {"Si85": "F133 1.59, N99 1.69, N94 1.71, N79 1.72", "F133": "Si85 1.59"}, "bader_charges_e": {"Si85": 3.27, "F133": -0.88}, "gap_eV": {"r²SCAN+rVV10": 4.66, "HSE06-D3(BJ)": 5.05}, "band_edges_from_the_vacuum_eV": {"r²SCAN+rVV10": {"highest_filled": -6.26, "lowest_empty": -1.6}, "HSE06-D3(BJ)": {"highest_filled": -6.92, "lowest_empty": -1.87}}, "dipole_e_Å": -0.94}, {"state": "the arriving gas", "is": "a molecule of AlC₃H₉", "lengths_Å": {"Al142–C147": 1.95}, "bonded_neighbours_Å": {"Al142": "C143 1.95, C147 1.95, C151 1.95", "C147": "H149 1.09, H148 1.09, H150 1.10, Al142 1.95"}, "bader_charges_e": {"Al142": 2.35, "C147": -0.75}, "homo_lumo_gap_eV": {"r²SCAN+rVV10": 5.76, "HSE06-D3(BJ)": 6.42}}, {"state": "the path's start", "is": "a minimum", "energy_eV": -0.73, "lengths_Å": {"C147–Si85": 3.77, "Al142–F133": 2.05, "Al142–C147": 1.96, "F133–Si85": 1.63}, "bonded_neighbours_Å": {"Si85": "F133 1.63, N99 1.68, N94 1.70, N79 1.71", "F133": "Si85 1.63, Al142 2.05", "Al142": "C147 1.96, C151 1.96, C143 1.96, F133 2.05", "C147": "H148 1.10, H150 1.10, H149 1.10, Al142 1.96"}, "bader_charges_e": {"Si85": 3.26, "F133": -0.93, "Al142": 2.4, "C147": -0.73, "sum over the atoms from the gas": 0.05}, "gap_eV": {"r²SCAN+rVV10": 4.43, "HSE06-D3(BJ)": 4.78}, "dipole_e_Å": -1.23}, {"state": "the saddle", "is": "a saddle", "energy_eV": 0.74, "lengths_Å": {"C147–Si85": 2.07, "Al142–F133": 1.76, "Al142–C147": 2.22, "F133–Si85": 1.95}, "angles_deg": {"Al142–C147–Si85": 90, "F133–Si85–C147": 80, "C147–Al142–F133": 80, "Si85–F133–Al142": 110}, "imaginary_wavenumber_per_cm": 118, "bonded_neighbours_Å": {"Si85": "N99 1.72, N94 1.74, N79 1.82, F133 1.95, C147 2.07", "F133": "Al142 1.76, Si85 1.95", "Al142": "F133 1.76, H148 1.88, C143 1.94, C151 1.94, C147 2.22", "C147": "H149 1.09, H150 1.09, H148 1.12, Si85 2.07, Al142 2.22"}, "bader_charges_e": {"Si85": 3.16, "F133": -0.94, "Al142": 2.43, "C147": -0.75}, "gap_eV": {"r²SCAN+rVV10": 4.66, "HSE06-D3(BJ)": 5.05}, "dipole_e_Å": -0.49, "other_bonds_since_the_reactants": "Al142–H148 formed"}, {"state": "the path's end", "is": "a minimum", "energy_eV": -0.95, "lengths_Å": {"C147–Si85": 1.87, "Al142–F133": 1.69, "Al142–C147": 2.77, "F133–Si85": 4.41}, "bonded_neighbours_Å": {"Si85": "N99 1.70, N94 1.74, N79 1.74, C147 1.87", "F133": "Al142 1.69", "Al142": "F133 1.69, C143 1.94, C151 1.94", "C147": "H150 1.09, H149 1.09, H148 1.09, Si85 1.87"}, "bader_charges_e": {"Si85": 3.16, "F133": -0.89, "Al142": 2.42, "C147": -0.78}, "gap_eV": {"r²SCAN+rVV10": 4.66, "HSE06-D3(BJ)": 5.05}, "dipole_e_Å": -0.61}, {"state": "the surface after the step", "is": "a minimum", "lengths_Å": {"C147–Si85": 1.86}, "stiff_vibrations_per_cm": [1455, 1465, 3027, 3098, 3132, 3561], "bonded_neighbours_Å": {"Si85": "N99 1.71, N94 1.74, N79 1.75, C147 1.86", "C147": "H150 1.09, H148 1.09, H149 1.09, Si85 1.86"}, "bader_charges_e": {"Si85": 3.15, "C147": -0.76}, "gap_eV": {"r²SCAN+rVV10": 4.65, "HSE06-D3(BJ)": 5.04}, "band_edges_from_the_vacuum_eV": {"r²SCAN+rVV10": {"highest_filled": -6.04, "lowest_empty": -1.39}, "HSE06-D3(BJ)": {"highest_filled": -6.69, "lowest_empty": -1.65}}, "dipole_e_Å": -0.76}, {"state": "the leaving gas", "is": "a molecule of AlC₂H₆F", "lengths_Å": {"Al142–F133": 1.66}, "bonded_neighbours_Å": {"F133": "Al142 1.66", "Al142": "F133 1.66, C143 1.94, C151 1.94"}, "bader_charges_e": {"F133": -0.89, "Al142": 2.41}, "homo_lumo_gap_eV": {"r²SCAN+rVV10": 6.15, "HSE06-D3(BJ)": 6.7}}]}, "structures": {"about": "Positions in Å of the reacting groups and the atoms that hold them, with the vacuum along +z. The minima and saddles are r²SCAN+rVV10's. The slab is periodic in its plane, so two bonded atoms may be printed a cell apart.", "the path's start": "N79 2.00 1.40 11.53; Si85 1.54 2.25 12.94; N94 2.19 3.81 13.14; N99 -0.14 2.35 12.95; F133 2.07 1.38 14.22; Al142 2.14 1.33 16.27; C143 2.20 -0.62 16.45; H144 1.32 -1.13 16.03; H145 3.09 -1.09 16.02; H146 2.22 -0.89 17.52; C147 0.44 2.27 16.55; H148 0.23 2.42 17.61; H149 0.43 3.27 16.10; H150 -0.42 1.71 16.15; C151 3.82 2.31 16.53; H152 3.81 3.33 16.14; H153 4.03 2.40 17.60; H154 4.70 1.80 16.11", "the saddle": "N79 1.94 1.40 11.64; Si85 1.50 2.18 13.22; N94 2.23 3.76 13.18; N99 -0.17 2.39 12.90; F133 2.99 1.15 13.95; Al142 2.84 1.07 15.70; C143 2.37 -0.70 16.34; H144 1.44 -1.09 15.92; H145 3.16 -1.43 16.14; H146 2.26 -0.68 17.43; C147 0.93 2.07 15.20; H148 1.47 2.27 16.16; H149 0.39 3.02 15.21; H150 0.20 1.28 15.40; C151 4.16 2.24 16.51; H152 4.15 3.26 16.12; H153 4.03 2.30 17.59; H154 5.18 1.85 16.35", "the path's end": "N79 1.97 1.38 11.56; Si85 1.52 2.20 13.04; N94 2.20 3.79 13.11; N99 -0.17 2.39 12.93; F133 4.64 -0.20 15.04; Al142 3.71 0.15 16.40; C143 2.56 -1.30 16.99; H144 2.00 -1.75 16.17; H145 3.17 -2.11 17.41; H146 1.85 -1.00 17.75; C147 1.94 1.37 14.65; H148 3.00 1.10 14.55; H149 1.82 2.12 15.43; H150 1.33 0.49 14.85; C151 4.24 1.75 17.34; H152 4.53 2.55 16.65; H153 3.45 2.14 17.99; H154 5.11 1.56 17.98"}, "notes_on_the_results": {"doubts": ["The crystal's own narrow channels run straight through the slab, to its held back. Its lowest empty level lies at its back."]}, "run_times": ["search for a molecule's low forms with the learned potential OrbMol-v2, 2 runs (10 to 13 atoms): 18 s each on 8 vCPUs (AMD EPYC).", "search for the step's paths with the learned potential PET-MAD and D3(BJ) (154 atoms): 4,906 s on 16 vCPUs (Intel Xeon).", "r²SCAN+rVV10 relaxation, with the learned potential PET-MAD choosing the steps, 7 runs (141 to 154 atoms): 44 to 222 s each on 16 vCPUs (AMD EPYC, Intel Xeon).", "r²SCAN+rVV10 single point, with a search for lower electronic states, 10 runs (141 to 154 atoms): 61 to 220 s each on 16 vCPUs (AMD EPYC, Intel Xeon).", "r²SCAN+rVV10 relaxation of a molecule in the DFT code, with the learned potential PET-MAD choosing the steps, 3 runs (10 to 13 atoms): 21 to 46 s each on 8 vCPUs (AMD EPYC, Intel Xeon).", "r²SCAN+rVV10 single point of a molecule in the DFT code, with a search for lower electronic states, 5 runs (10 to 13 atoms): 26 to 50 s each on 8 vCPUs (AMD EPYC).", "r²SCAN+rVV10 search for saddles and their ends in the DFT code, with the learned potential PET-MAD choosing the steps (154 atoms): 3,456 s on 16 vCPUs (Intel Xeon).", "rev-vdW-DF2 single point of a molecule in the DFT code, with a search for lower electronic states, 4 runs (10 to 13 atoms): 19 to 36 s each on 8 vCPUs (AMD EPYC, Intel Xeon).", "RPBE single point of a molecule in the DFT code, with a search for lower electronic states, 4 runs (10 to 13 atoms): 11 to 19 s each on 8 vCPUs (AMD EPYC, Intel Xeon).", "HSE06-D3(BJ) single point of a molecule in the DFT code, with a search for lower electronic states, 4 runs (10 to 13 atoms): 29 to 46 s each on 8 vCPUs (AMD EPYC).", "ωB97M-V single point of a molecule in the DFT code, with a search for lower electronic states, 2 runs (10 to 13 atoms): 118 to 120 s each on 8 vCPUs (AMD EPYC, Intel Xeon).", "rev-vdW-DF2 single point, with a search for lower electronic states, 3 runs (141 to 144 atoms): 35 to 67 s each on 16 vCPUs (AMD EPYC).", "RPBE single point, with a search for lower electronic states, 3 runs (141 to 144 atoms): 34 to 44 s each on 16 vCPUs (AMD EPYC).", "HSE06-D3(BJ) single point, with a search for lower electronic states, 3 runs (141 to 144 atoms): 12 to 18 s each on one H200.", "ωB97M-V single point, with a search for lower electronic states, 3 runs (141 to 144 atoms): 25 to 32 s each on one H200.", "rev-vdW-DF2 single points on 4 structures in the DFT code, with a search for lower electronic states (154 atoms): 455 s on 16 vCPUs (Intel Xeon).", "RPBE single points on 4 structures in the DFT code, with a search for lower electronic states (154 atoms): 393 s on 16 vCPUs (AMD EPYC).", "HSE06-D3(BJ) single points on 4 structures in the DFT code, with a search for lower electronic states (154 atoms): 2,671 s on 16 vCPUs (Intel Xeon).", "ωB97M-V single points on 4 structures in the DFT code, with a search for lower electronic states (154 atoms): 7,986 s on 16 vCPUs (Intel Xeon).", "r²SCAN+rVV10 force constants by finite differences in the DFT code, 5 runs (141 to 154 atoms): 464 to 1,797 s each on 16 vCPUs (AMD EPYC, Intel Xeon).", "r²SCAN+rVV10 force constants by finite differences in the DFT code, 2 runs (10 to 13 atoms): 263 to 507 s each on 8 vCPUs (AMD EPYC).", "search for bound states with the learned potential PET-MAD and D3(BJ) (154 atoms): 498 s on 16 vCPUs (AMD EPYC).", "search for low forms with the learned potential PET-MAD and D3(BJ) (144 atoms): 2,230 s on 16 vCPUs (AMD EPYC).", "r²SCAN+rVV10 relaxation of a molecule in the DFT code, with the learned potential OrbMol-v2 choosing the steps, 2 runs (10 to 13 atoms): 20 to 28 s each on 16 vCPUs (AMD EPYC).", "a run of the DFT code that needed more memory, 2 runs (10 to 13 atoms): 31 to 49 s each on 8 vCPUs (AMD EPYC).", "ωB97M-V single point of a molecule in the DFT code, with a search for lower electronic states, 2 runs (10 to 13 atoms): 19 s each on one H200.", "single points of a molecule or a capped cluster in HSE06-D3(BJ), ωB97M-V, r²SCAN+rVV10, in a triple-zeta basis, in the DFT code, 7 runs (10 to 24 atoms): 10 to 38 s each on 8 vCPUs (AMD EPYC, AMD EPYC 9755, Intel Xeon).", "CCSD(T) of a molecule or a capped cluster in a triple-zeta basis, with MP2 in a quadruple-zeta one, in the DFT code, 4 runs (10 to 14 atoms): 28 to 133 s each on 8 vCPUs (AMD EPYC, AMD EPYC 9755, Intel Xeon).", "CCSD(T) of a molecule or a capped cluster in a triple-zeta basis, with MP2 in a quadruple-zeta one, in the DFT code, 3 runs (24 atoms): 179 to 444 s each on 16 vCPUs (Intel Xeon)."]}